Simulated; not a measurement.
{"step": "Al(CH3CH(CH2)CH3)2* + CuI* → Al(CH3CH(CH2)CH3)2I* + Cu*", "abbreviations": {"CH3CH(CH2)CH3": "isobutyl, C4H9"}, "face": "θ-CuAl₂(101)", "about": "Part of a network of reactions for the thermal atomic layer deposition of CuAl2 on itself. The slab was cut from the crystal at rev-vdW-DF2's lattice (a = 6.044, c = 4.870 Å), and is 6.3 Å thick, with its lowest 42% of atoms held and Al and Cu outermost. In rev-vdW-DF2 its surface energy is 20% above that of the lowest face that was tried, (001), at chemical potentials midway between those of the film's equilibria with its two neighbouring solids. In rev-vdW-DF2's tests of this slab with Cl, CO and an adatom, a finer k-mesh than the energies' moved an energy of adsorption by up to 0.03 eV (2.5%), a wider cell (where the site was the same) by 0.01 eV (1.1%), and more held layers by 0.11 eV (10.4%), where the percentages are of those energies' mean size. By rev-vdW-DF2's static energies this ending would take up more Al even at the film's Al-poor limit, so a lone fragment here binds to a face that would probably be partly covered. The film is taken to be this form of the crystal, though it may grow in another, or be amorphous.", "method": "Plane-wave PAW DFT in our DFT code. rev-vdW-DF2 made the structures and vibrations, from starts that learned potentials proposed, and r²SCAN+rVV10, optB88-vdW and RPBE are single points on those structures. optB88-vdW is close kin to rev-vdW-DF2, so their agreement shows little, and RPBE has no dispersion, so it binds large fragments too weakly. A star marks what is adsorbed. Each fragment is alone in its cell on a clean face, where a film that grows is crowded and rough. Energies are electronic, with no zero-point energy unless they say so. The slab is Al64Cu32, with its lowest 40 atoms held, in a cell of 1.88 nm² by 25 Å, with a dipole correction. Its k-mesh is 2×2 shifted for structures and 2×2 shifted for energies, which are extrapolated from a Gaussian smearing of 0.2 eV. Each energy had a search for lower electronic states. rev-vdW-DF2's also tested for a magnet, and the other methods have spin only where it found one. Wavenumbers are with the slab held still, so by the reduced mass the stretch of a bond to one of its atoms is too low, by up to about half where that atom is much the lighter. Reactants and products are each at their lowest found, and apart, from runs that aren't among those timed here. For a metal complex that any cycle doses, a whole silane, H2, O2, O3 and N2O, that is only among the forms in which it lands from the gas. Atoms count as bonded within 1.22 times the sum of their covalent radii plus 0.1 Å, and hollows of different stacking aren't told apart.", "search": "The learned potential PET-MAD began 36 scans and 80 guesses with the bonds half made, and refined the lowest. Another learned potential climbed from 32 copies of the lowest tops. DFT tried 3 of the lowest paths, and a lower one may exist. Moves between sites and conformers are taken to be faster than the step. One calculator jumped between all these structures, which is the likely cause of any warning on its trajectory's energy.", "known_errors": ["Against 15 barriers of small molecules on Ru, Rh, Ir and NiAl, derived from measurements (three are those of functionals that match molecular beams, one of them RPBE), the mean absolute error was 0.41 eV (46% of the mean size) in rev-vdW-DF2, 0.50 (55%) in r²SCAN+rVV10, 0.35 (39%) in optB88-vdW and 0.16 (18%) in RPBE. On average rev-vdW-DF2 put the 7 from the gas 0.56 eV (77%) too low, the 5 splittings on the surface 0.29 eV (31%) too low and the 3 recombinations 0.28 eV (22%) too high. In rev-vdW-DF2, 29 differences between them of over 0.2 eV (0.87 on average) were 58% off, and 86% had the right sign. So rev-vdW-DF2 missed our pass mark (0.2 eV and 25%, with differences under 50% off and 85% right in sign). RPBE met it. Trends between faces are barely tested. No measured case had a halogen, a precursor or a large ligand, or was on Mo or a silicide.", "In all 26 whole reactions that were checked against tabulated enthalpies (of metal halides, carbonyls and RuO₄), all four methods put the way from the gaseous precursor to the film too far uphill, by a mean 1.6 to 1.9 eV a molecule (47% to 57% of the mean size). Their spread doesn't show this error, and how it's shared among the steps is unknown.", "A random 162 steps were searched again on PET-MAD alone, about three times as hard and from another seed. In rev-vdW-DF2 its top was over 0.1 eV lower (about 14% of a typical barrier) in 24, and that much higher in 11. Only 10 of the lower ones were converged saddles that lead to the products, and those were at most 0.5 eV lower.", "As a test of the program alone, VASP made r²SCAN+rVV10 single points on the same structures for 1099 steps of smaller fragments without spin. Its barriers differed from our DFT code's by a mean 0.004 eV (0.6% of their mean size), and by at most 0.03."], "outcome": "On the lowest proposed path DFT couldn't converge this step's saddle, so the barrier is only an estimate, which may be too high or too low. The top is no stationary point: DFT relaxed it with its reacting coordinates held where PET-MAD's path was highest, and with springs on any other bond within the adsorbate that was about to part. ", "reaction_energy_eV": {"rev-vdW-DF2": 0.21, "r²SCAN+rVV10": 0.24, "optB88-vdW": 0.19, "RPBE": 0.1, "range": "0.14 eV, 76% of their mean size (0.05 eV without RPBE)", "signs": "agree"}, "in_rev-vdW-DF2": {"apart": {"Al(CH3CH(CH2)CH3)2*": "Al to 1 Al and 1 Cu", "CuI*": "Cu to 5 Al and 1 Cu; I to 1 Al", "Al(CH3CH(CH2)CH3)2I*": "Al to 1 Al and 1 Cu; I to 1 Al and 1 Cu", "Cu*": "Cu to 5 Al and 1 Cu"}, "at_the_top": {"bonds_to_the_slab_Å": {"Al1–Cu(s)": [2.53], "Al1–Al(s)": [3.11], "Cu28–Al(s)": [2.38, 2.53, 2.58, 2.6, 2.64], "Cu28–Cu(s)": [2.54], "I29–Al(s)": [2.74]}, "own_bonds_Å": {"Al1–C2": 2.0, "C2–C5": 1.53, "C5–C7": 1.53, "C5–C11": 1.53, "Al1–C15": 1.99, "C15–C18": 1.53, "C18–C20": 1.53, "C18–C24": 1.53, "Al1–I29": 2.9}, "bader_charge_e": -1.15, "bader_charges_e": {"Al1": 2.0, "C2": -0.65, "C5": 0.08, "C7": 0.02, "C11": 0.01, "C15": -0.66, "C18": 0.08, "C20": 0.02, "C24": 0.01, "Cu28": -0.96, "I29": -0.69}, "work_function_eV": {"clean": 4.58, "with_it": 4.47}, "d_band_centre_of_the_bonded_atoms_when_clean_eV": -3.3, "largest_move_of_a_slab_atom_Å": 0.23, "structure_Å": "Al1 0.00 0.00 2.26; C2 1.78 0.25 3.13; H3 1.54 0.64 4.14; H4 2.22 1.11 2.58; C5 2.84 -0.85 3.28; H6 2.87 -1.45 2.32; C7 2.53 -1.83 4.41; H8 3.26 -2.64 4.45; H9 2.56 -1.30 5.38; H10 1.53 -2.27 4.31; C11 4.25 -0.26 3.48; H12 4.51 0.44 2.67; H13 4.29 0.30 4.43; H14 5.01 -1.05 3.52; C15 -1.40 0.98 3.28; H16 -0.94 1.99 3.30; H17 -1.33 0.61 4.32; C18 -2.87 1.10 2.87; H19 -2.91 1.19 1.76; C20 -3.52 2.36 3.44; H21 -2.99 3.27 3.12; H22 -4.57 2.46 3.12; H23 -3.50 2.34 4.55; C24 -3.67 -0.14 3.27; H25 -4.72 -0.06 2.97; H26 -3.64 -0.27 4.36; H27 -3.26 -1.05 2.81; Cu28 2.92 -1.93 0.27; I29 -0.67 -2.81 2.45; Cu(s) -0.01 0.27 -0.25; Al(s) 0.40 -2.12 0.02; Al(s) 3.49 -1.84 -2.04; Al(s) 2.55 0.46 -0.67; Al(s) 3.02 -4.41 -0.61; Cu(s) 5.13 -3.04 -0.26; Al(s) 5.10 -0.54 0.00"}}, "notes": ["Whatever has over nine atoms other than H is in a wider cell than the rest. Each energy is taken against its own cell's clean slab."], "run_times": ["a search for a fragment's poses with the learned potential PET-MAD (123 atoms): 1,060 s on 16 vCPUs (AMD EPYC).", "a search for a step's saddles with the learned potential PET-MAD (125 atoms): 1,858 s on 16 vCPUs (Intel Xeon).", "rev-vdW-DF2 search for a saddle and its ends in our DFT code, with the learned potential PET-MAD choosing the steps (125 atoms): 1,511 s on 16 vCPUs (AMD EPYC).", "rev-vdW-DF2 relaxation of a slab in our DFT code (96 atoms): 142 s on 16 vCPUs (Intel Xeon).", "rev-vdW-DF2 single point on a slab in our DFT code, with a search for lower electronic states, 3 runs (96 to 125 atoms): 40 to 200 s each on 16 vCPUs (AMD EPYC, Intel Xeon).", "r²SCAN+rVV10 single point on a slab in our DFT code, with a search for lower electronic states, 2 runs (96 to 125 atoms): 136 to 207 s each on 16 vCPUs (Intel Xeon).", "optB88-vdW single point on a slab in our DFT code, with a search for lower electronic states, 2 runs (96 to 125 atoms): 31 to 56 s each on 16 vCPUs (AMD EPYC).", "RPBE single point on a slab in our DFT code, with a search for lower electronic states, 2 runs (96 to 125 atoms): 27 to 50 s each on 16 vCPUs (AMD EPYC, Intel Xeon).", "searches for saddles and their ends with a learned potential, and not DFT (125 atoms): 60 s on one shared H100.", "rev-vdW-DF2 force constants of an adsorbate by finite differences in our DFT code, 5 runs (125 atoms): 646 to 3,237 s each on 16 vCPUs (AMD EPYC, Intel Xeon)."]}